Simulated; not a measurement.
{"formula": "BaTi(BO3)2", "space_group": "R-3", "property": "elastic stiffness", "method": {"name": "r²SCAN, from the stresses under strains of about 1% with the atoms relaxed, at 0 K", "program": "dft", "known_error": "In our tests of r²SCAN on semiconductors and insulators without moments, the bulk modulus was typically 6% from the measured one (167 crystals), and the shear modulus 4%, mostly too high (57)."}, "notes": ["The constants are the independent ones, in Voigt's notation, with x along a and y in the plane of a and b.", "The first three moduli are a polycrystal's, as Hill's means of Reuss's and Voigt's bounds, and they give the sound speeds and the Debye temperature. The hydrostatic bulk modulus is a single crystal's, in the limit of zero pressure. The minimum conductivity is Cahill's estimate of what vibrations alone would carry in the same solid fully disordered, at high temperature, and isn't the crystal's.", "An elastically stable crystal can still have unstable vibrations.", "The remaining notes are on the crystal's structure and ground state.", "The gap in r²SCAN is typically 20 to 30% too narrow, by our tests."], "caution": "Some of these results are doubtful; see the notes after them.", "values": {"bulk_modulus_GPa": 106, "shear_modulus_GPa": 47.4, "young_modulus_GPa": 124, "poisson_ratio": 0.31, "elastically_stable": true, "elastic_constants_GPa": {"C11": 293, "C12": 83.3, "C13": 72.7, "C33": 87.8, "C44": 25.1, "C14": 12.9, "C15": -12.6}, "density_g_per_cm3": 4.18, "hydrostatic_bulk_modulus_GPa": 86.0, "bulk_modulus_bounds_GPa": [86.0, 126], "shear_modulus_bounds_GPa": [34.2, 60.7], "universal_anisotropy_index": 4.3, "bulk_over_shear_modulus": 2.23, "young_moduli_along_x_y_z_GPa": [214, 214, 59.7], "linear_compressibilities_along_x_y_z_per_TPa": [0.67, 0.67, 10.3], "longitudinal_sound_speed_km_per_s": 6.36, "transverse_sound_speed_km_per_s": 3.37, "mean_sound_speed_km_per_s": 3.77, "debye_temperature_K": 489, "minimum_lattice_thermal_conductivity_W_per_m_K": 1.4}, "structure": {"cell": {"a": 5.039, "c": 16.418}, "sites": [["Ba", "3a", 0, 0, 0], ["Ti", "3b", 0, 0, 0.5], ["B", "6c", 0, 0, 0.2339], ["O", "18f", 0.0239, 0.4671, 0.9035]], "relaxed_in": "r²SCAN", "starting_structure": "a measured one from the Crystallography Open Database"}, "ground_state": {"method": "r²SCAN", "program": "dft", "energy_above_hull_meV_per_atom": 0, "magnetic_order": "none"}, "notes_on_the_results": {"notes": ["The crystal is so anisotropic that its polycrystal's moduli are only a rough guide."]}, "run_times": {"this_property": ["r²SCAN relaxation in a fixed cell for the elastic constants (10 atoms, 196 k-points, 5 steps): 4 s on one H100 GPU.", "r²SCAN relaxation in a fixed cell for the elastic constants, 3 runs (10 atoms, 196 k-points): from 6 s (1 step) to 54 s (5 steps) on 4 vCPUs, summing to 92 s.", "r²SCAN relaxation in a fixed cell for the elastic constants (10 atoms, 196 k-points, 5 steps): 16 s on 16 vCPUs (AMD EPYC).", "Together these used 10 vCPU-minutes and 4 s of an H100."]}}